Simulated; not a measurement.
{"formula": "K3(BF4)F2", "space_group": "Cmc2_1", "property": "orbital make-up of the electronic states", "method": {"name": "r²SCAN, with Löwdin's projections of the states", "program": "our DFT code", "known_error": "In our tests on 61 crystals, our DFT code and VASP agreed within 0.05 eV on a centre and 1 point on a share nine times in ten, but another choice of orbitals often changes a share by 10 to 60% of itself, and typically moves a centre by 0.1 eV, or by 0.3 for an early metal's d and 0.7 for a metal's p."}, "notes": ["Our DFT code projects the states on free atoms' orbitals, made orthogonal by Löwdin's method, and our own script averages over energy, so counts and shares are approximate.", "A shell's centre is the mean energy of the middle 80% of its filled states, over all its element's atoms, and its marks are the means around their 10% and 90% points. Its count includes its share of the bonds, so a formally empty shell has one too.", "What a shell has below the lowest energy that is counted, as in the 2s bands of N, O and F, is left out, so its count can be short.", "Energies are from the valence-band top, and states are counted down to −12 eV, or −17 for K 3p. A shell may have gaps between its marks, so its centre is a mean and needn't be a level. Weight in a distant band can pull a mark far out, and the centre too.", "The shares of the highest filled and the lowest empty state are means over any states that are degenerate with them. Those within 0.3 eV can differ, since a flatter band nearby can outweigh that state.", "The remaining notes are on the crystal's structure and ground state.", "The gap of a halide in r²SCAN is typically 25 to 35% too narrow, by our tests."], "caution": "Some of these results are doubtful; see the notes after them.", "structure": {"cell": {"a": 11.778, "b": 8.238, "c": 6.848}, "sites": [["K", "4a", 0, 0.0435, 0], ["K", "8b", 0.2261, 0.3487, 0.1087], ["B", "4a", 0, 0.3627, 0.6855], ["F", "4a", 0, 0.2807, 0.509], ["F", "4a", 0, 0.4703, 0.1559], ["F", "8b", 0.0971, 0.316, 0.7931], ["F", "8b", 0.1617, 0.0718, 0.2708]], "relaxed_in": "r²SCAN", "starting_structure": "a calculated one from the Alexandria database"}, "values": {"filled_shells": {"K 3p": {"electrons_per_atom": 6.0, "centre_eV": -10.3, "lower_mark_eV": -10.5, "upper_mark_eV": -10.0}, "B 2p": {"electrons_per_atom": 0.8, "centre_eV": -5.97, "lower_mark_eV": -6.1, "upper_mark_eV": -5.3}, "F 2p": {"electrons_per_atom": 5.7, "centre_eV": -2.46, "lower_mark_eV": -6.3, "upper_mark_eV": -0.1}}, "shares_within_0.3_eV_of_the_valence_band_top_percent": {"F 2p": 97, "the rest": 3}, "shares_within_0.3_eV_of_the_conduction_band_bottom_percent": {"F 2p": 1, "the rest": 99}, "shares_of_the_highest_filled_state_percent": {"F 2p": 98, "the rest": 2}, "shares_of_the_lowest_empty_state_percent": {"the rest": 100}}, "ground_state": {"method": "r²SCAN", "program": "our DFT code", "energy_above_hull_meV_per_atom": 62, "magnetic_order": "none"}, "notes_on_the_results": {"notes": ["The highest energy at which K 3p holds most of the states is −9.89 eV, and the next band begins 2.30 eV above that.", "The rest of the states lies in shells that aren't named, such as most elements' outer s, or in no orbital, as between the atoms. At the conduction-band bottom it is so large that the named shells are a poor description. Most metals' empty p shells aren't projected on, so their neighbours' counts and shares take in part of that weight."]}, "run_times": {"this_property": ["Our DFT code, r²SCAN single point with density of states (20 atoms, 4×4×4 k-mesh, 8×8×8 k-mesh for the density of states): 45 s on 16 vCPUs (Intel Xeon)."]}}